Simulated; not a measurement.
{"film": "WSi2", "face": "tetragonal WSi₂(112)", "precursor": "WO2Cl2", "co_reactants": ["SiH2Cl2"], "about": "A calculated cycle of thermal atomic layer deposition (ALD), in growth on one face of the film itself, so it says nothing of nucleation on another material. Its values are calculated, and use a measurement only where they say so. The precursor and the process may never have been tried, and volatility wasn't calculated. * marks an adsorbed species, (g) a gas and (s) a solid. Formulas show which atoms are joined, and no multiple bonds.", "caveat": "In rev-vdW-DF2's tests of this slab with Cl, CO and an adatom, a finer k-mesh than the energies' moved an energy of adsorption by up to 0.005 eV (0.3%), a wider cell (where the site was the same) by 0.04 eV (2.4%), and more held layers by 0.09 eV (5.5%), where the percentages are of those energies' mean size. Its outer atoms shift off their symmetric places, in patterns that lie within 0.02 eV a cell of one another. The film is taken to be this form of the crystal, though it may grow in another, or be amorphous.", "series": ["Thermal ALD on tetragonal WSi₂(112) with SiH2Cl2, in which the metal's precursor changes", "Thermal ALD on tetragonal WSi₂(112) from WO2Cl2, in which the co-reactant changes", "Thermal ALD from WO2Cl2 and SiH2Cl2, in which the film or its face changes"], "conditions": "WO2Cl2 at 10 Pa for 2 s, then SiH2Cl2 at 100 Pa for 10 s, each followed by 5 s in vacuum.", "method": {"slab": "The slab was cut from the crystal at rev-vdW-DF2's lattice (a = 3.226, c = 7.858 Å), and is 8.4 Å thick, with its lowest 57% of atoms held and Si outermost. In rev-vdW-DF2 it had the lowest surface energy of 19 endings of 9 low-index faces that aren't polar, each in its smallest cell, at chemical potentials midway between those of the film's equilibria with its two neighbouring solids.", "dft": "Plane-wave PAW DFT in our DFT code. Each adsorbed fragment and each step was calculated alone on a slab about 11 to 14 Å wide. Learned potentials proposed poses and paths, and rev-vdW-DF2 gave the structures and the adsorbates' harmonic vibrations. r²SCAN+rVV10, optB88-vdW and RPBE are single points on those. optB88-vdW is close kin to rev-vdW-DF2, so their agreement shows little. RPBE has no dispersion, and can leave a molecule unbound on those structures, which acts as a false barrier to its landing, so its kinetics means little for bulky precursors.", "network": "The steps were listed by rule: the loss of each ligand, the scissions of small fragments, chosen transfers of H and of ligands, and the ways to volatile products. A step outside that list may be faster. A metal complex or silane that any of our cycles doses is taken only in the pose in which it lands, even where a step makes it on the face. Some have a form that is lower by 0.2 to about 2 eV, so such a step can be far too slow.", "rates": "Harmonic transition-state theory, on the adsorbates' own modes less a saddle's lowest, with those under 50 cm⁻¹ raised to that, and ideal gases with their full entropy. There's no tunnelling, and equivalent paths count once. Diffusion and a molecule's landing in its adsorbed state are assumed to have no barrier. An atom joins or leaves a solid, with no barrier, as a bare adatom. On a flat face a lone one usually lies well above the solid, so the last ligand may leave more easily at a real step or island. A metal atom can also do so with one of the face's O, as at a kink, and in a further run with one halogen. Either can give etching, which may or may not be real. Where DFT's layers of a compound film's own elements, or of Al or Zn, gather into islands, atoms also pass straight between those and the solids, which can speed etching as well as growth, though a step's values are a lone adatom's. Other atoms first have to leave theirs.", "simulation": "Our own mean-field rate equations, with 15 sites a nm² and nothing fitted to measurements, ran from the clean face for up to 100 cycles. Residues can go on building up for thousands, so even a growth that isn't marked as still changing may later fall, or stop. By-products never return, one with a metal, Si or B but no C or H leaves no faster than its vapour pressure in that functional allows (where it isn't also a reactant, and the calculated solids and 100 Pa of O2 can make it up; RPBE's is often many powers of ten above the others', and can give false etching), and the face keeps its structure. In a cycle, residues stay on top and block the face, and a solid that their chemical potentials favour is only noted. The precursor was also run by itself, on the steps that all its cycles on this face share, and once more with its metal's carbides, nitrides, oxides and phosphides free to grow and one atomic layer of the film within reach. Any carbon of its own can also become graphite, with no barrier, in a third such run, and in no other. In those three its own O, and its N except on a nitride, are crowded as its other fragments are. No other solid has a surface of its own, so the model can miss the growth of an oxide that ends a real window. The cycles ended sooner only where they repeated exactly, or were very slow to integrate. Any others are marked as still changing if their deposit varied by over 5% plus 0.005 atoms a nm² in the last 30, unless they swing. A swing's mean can depend on the time steps. The metal and each calculated compound of the film's two elements can grow, with no barrier to nucleation or to mixing, though a bare metal atom reaches a compound only through its pure solid, and one atomic layer of the earlier film can react in each cycle, or in the whole of a reactant's run by itself. Many windows rest on that depth. Si or B that nothing takes up stays adsorbed, so its dose limits itself by assumption. Bare foreign adatoms that are under 1e-20 a site name no solid, unless the face also holds islands of them, or bare carbon chains.", "crowding": "A fragment's binding weakens as in DFT's layers of it, or of one with the same two or more atoms other than H, and steeply beyond the densest, which a small cell can make too sharp for a large ligand. Any other, and NH3, is raised by the layer's spreading pressure times its van der Waals footprint, and if it's volatile by at most its binding. Any attraction in DFT's layers is left out, unless single atoms gather into islands. A gas with a calculated vapour pressure counts as volatile above 1e-4 Pa, a sharp switch that can itself start or stop the growth. Only this cycle's own layers lend their curves, so another cycle on this face may crowd the same fragment differently. A molecule that may lie on top of the layer takes almost no room, so one that evaporates slowly can pile up past a layer. A metal complex's saddle is raised as its reactants are, and any other by the mean of its two sides. There are no hydrogen bonds between unlike species, so NH3 and H2O are hindered too much. In 5678 of our rev-vdW-DF2 calculations of a fragment or a saddle in a layer of another, made after this rule was chosen, the mean rise was 0.52 eV, and 0.80 eV by this rule, whose mean error was 0.50 eV (77% of the rises' mean size). 40% of those layers were of O, CO, Cl or F, and 75% on pure metals. A full layer can jam, since a step's products need their whole size in it, which can give a false lack of growth. Growth can be very sensitive to those sizes: making one residue 7% smaller cut one cycle's a hundredfold, and giving fragments that differ only in H their own sizes, in place of one, moved some onsets by over 200 K, in several functionals alike. The model also assumes that H crowds only H, that bare metal atoms crowd only each other, that a co-reactant's own O, N, halogen, Si, B, Al or Zn species crowd only each other (but for O beside a halide or oxide precursor), and that all the rest crowd each other. In DFT's layers those groups do crowd each other. The assumption stands in for a real layer's defects and for reactions on top of it, so the groups' amounts can add up to more than a real face holds. One further run has a single group."}, "checks_against_measurements": ["This model missed our pass mark against published processes (70% of each outcome right, and temperatures within 50 K, better than guessing their median and 75% in order). So did an earlier version, whose cases guided its changes. It ran at its own doses, on flat faces, and is fitted to no case, but wasn't built blind to any. Growth counted, self-limited or not, at any temperature that the paper tried, unless one foreign solid stayed favoured. The figures are rev-vdW-DF2's. Its new cases are too few for a pass. Of 6 processes that grew the metal, it grew it in 3, but all of those are just old cases with one more dose. In 6 that grew an oxide or a nitride, it grew no metal, but nothing else either. For 7 precursors, its temperatures of decomposition were a mean 219 K from the published ones (42% of the absolute temperature; +162 K with its sign), or 120 K (23%; +40 K) if their carbon can become graphite, against 85 K for guessing their median. Many of the published ones are only upper bounds, and one is disputed. On the old cases, which are no test of the changes, it grew the metal in 19 of the 24 that did (RPBE in 4, and rev-vdW-DF2 in 2 if every adsorbate crowds every other), and wrongly in 3 of the 11 that didn't. It was off by 78 K (16%; +58 K) in 18 lowest reported temperatures of growth, against 47 K for guessing, and by 267 K (50%; +255 K) in 8 of decomposition, or 126 K (24%; +37 K) with graphite, against 86 K. Temperatures outside 50 to 650 °C count as those ends, and without graphite 9 of the 15 precursors didn't decompose below 650 °C. Most of the processes that grew the metal burn the ligands of Ru, Rh or Ir, and none confirms the model's growth from a chloride, or of a silicide or an aluminide.", "Against the tabulated enthalpies of 26 whole reactions of 12 precursors (halides, carbonyls and RuO₄), for each molecule of precursor, the mean absolute error was 1.57 eV (47% of the mean size) in rev-vdW-DF2, 1.59 (47%) in r²SCAN+rVV10, 1.94 (57%) in optB88-vdW and 1.76 (52%) in RPBE. Every one was too far uphill in every method, so the methods' spread doesn't show this error. VASP repeated three of them in all but RPBE, and was a further 0.05 to 0.36 eV uphill (2% to 13% of the error). In rev-vdW-DF2, 93 differences between them of over 0.3 eV (5.1 on average) were 15% off, and 95% had the right sign. So rev-vdW-DF2 missed our pass mark (0.5 eV and 15%). For 3 that burn two precursors' ligands, the mean absolute error was 5.53 eV (8.9% of the mean size) in rev-vdW-DF2, 4.46 (7.1%) in r²SCAN+rVV10, 5.67 (9.1%) in optB88-vdW and 4.88 (7.8%) in RPBE. So rev-vdW-DF2 missed our pass mark (the same).", "Against 15 barriers of small molecules on Ru, Rh, Ir and NiAl, derived from measurements (three are those of functionals that match molecular beams, one of them RPBE), the mean absolute error was 0.41 eV (46% of the mean size) in rev-vdW-DF2, 0.50 (55%) in r²SCAN+rVV10, 0.35 (39%) in optB88-vdW and 0.16 (18%) in RPBE. On average rev-vdW-DF2 put the 7 from the gas 0.56 eV (77%) too low, the 5 splittings on the surface 0.29 eV (31%) too low and the 3 recombinations 0.28 eV (22%) too high. In rev-vdW-DF2, 29 differences between them of over 0.2 eV (0.87 on average) were 58% off, and 86% had the right sign. So rev-vdW-DF2 missed our pass mark (0.2 eV and 25%, with differences under 50% off and 85% right in sign). RPBE met it. Trends between faces are barely tested. No measured case had a halogen, a precursor or a large ligand, or was on Mo or a silicide.", "Against 9 binding energies of H, O and small molecules on Ru, Rh and Ir, derived from measurements, the mean absolute error was 0.33 eV (29% of the mean size) in rev-vdW-DF2, 0.49 (43%) in r²SCAN+rVV10, 0.33 (29%) in optB88-vdW and 0.29 (25%) in RPBE. In rev-vdW-DF2, all of them were too strong. RPBE's error is mostly that of NH₃ and two alkanes, which it binds too weakly or not at all. In rev-vdW-DF2, 7 differences between them of over 0.2 eV (0.61 on average) were 25% off, and 100% had the right sign. So rev-vdW-DF2 missed our pass mark (0.2 eV and 25%, with differences under 50% off and 85% right in sign). Trends between faces are barely tested. No measured case had a halogen, a precursor or a large ligand, or was on Mo or a compound."], "this_network": {"fragments": 48, "steps": {"with a saddle": 69, "with no saddle on their lowest proposed path": 4, "with an estimated top": 1, "dropped, since a fragment of theirs falls apart by itself": 2}, "layers": 9}, "how_steps_are_given": "Each functional's list is the reaction energy and the barrier (electronic, in eV), and log10 of the rate constant per second at 200, 300 and 400 °C. All are for the bare face, and count from reactants that lie apart, so crowding changes them. A rate is the constant times each reactant's coverage, and a landing's is for one site at its dose's pressure. The bonds and the prefactor are rev-vdW-DF2's, and the prefactor goes with the electronic barrier at 300 °C. The lists of fastest steps rank only scissions, chosen transfers and desorption, and not additions or most other reverse steps, which may be faster.", "cycle": {"simulation": "rev-vdW-DF2's at 575 °C", "outcome": "self-limited growth, with solid SiO2 favoured", "its last cycle's balance for each W atom, to two figures, without traces but with side reactions, which an endless supply of gas can make huge": "WO2Cl2(g) + 590 SiH2Cl2(g) → WSi2(s) + 580 SiCl2(g) + 2 SiO(g) + 580 H2(g) + 10 HCl(g)", "route": "One closed route along that cycle's net flows, for one unit of WSi2. Others run beside it, so its net reaction needn't be the balance.", "net": {"reaction": "WO2Cl2(g) + 5 SiH2Cl2(g) → WSi2(s) + SiCl2(g) + 2 SiO(g) + 10 HCl(g)", "electronic energy, and free energy at 200, 300 and 400 °C with each gas at 1 bar, in eV": {"rev-vdW-DF2": [9.8, 5.23, 4.33, 3.44], "r²SCAN+rVV10": [11.11, 6.54, 5.65, 4.76], "optB88-vdW": [10.65, 6.08, 5.18, 4.29], "RPBE": [9.82, 5.25, 4.35, 3.46]}, "agreement": "The functionals agree on the sign at 300 °C, where they differ by up to 1.32 eV, or 27% of its mean size.", "by_other_methods": {"about": "Enthalpy at 298 K, partly from measurement. The gases and the solid's free atoms are in each method, in Gaussians, with rev-vdW-DF2's vibrations. The atoms condense by their elements' measured enthalpies of sublimation (CRC Handbook, 2000), and a compound forms from its elements in rev-vdW-DF2. It has no spin–orbit coupling, whose lowering of a heavy atom would put deposition further downhill. No rate or simulation uses it. Against the tabulated enthalpies of 12 reductions of gaseous halides and oxides by H₂, the mean absolute error was 0.46 eV (20% of the mean size) in ωB97M-V, 0.55 (23%) in ωB97M(2) and 0.35 (15%) in CCSD(T). So ωB97M-V missed our pass mark (0.5 eV and 15%). On the 26 reactions by which the slabs' methods were checked, the mean absolute error was 0.72 eV (21% of the mean size) in ωB97M-V, 0.85 (25%) in ωB97M(2) and 0.32 (9.4%) in CCSD(T). On the 3 that burn ligands, the mean absolute error was 1.68 eV (2.7% of the mean size) in ωB97M-V, 1.68 (2.7%) in ωB97M(2) and 0.32 (2.1%) in CCSD(T) (on the 1 that gave a value). No scored case had Rh or Ir.", "enthalpy_at_25_°C_eV": {"CCSD(T)": 9.25, "ωB97M-V": 8.91, "ωB97M(2)": 9.69}}}, "doses": [{"dose": "WO2Cl2", "sum": "WO2Cl2(g) + 3 Si* → WSi2(s) + SiCl2(g) + 2 O*", "steps": [{"step": "WO2Cl2(g) → WO2Cl2*", "rev-vdW-DF2": [-2.94, 0.0, 3.7, 3.6, 3.6], "r²SCAN+rVV10": [-3.32, 0.0, 3.7, 3.6, 3.6], "optB88-vdW": [-2.98, 0.0, 3.7, 3.6, 3.6], "RPBE": [-1.45, 0.0, 3.7, 3.6, 3.6]}, {"step": "WO2Cl2* → WO2Cl* + Cl*", "rev-vdW-DF2": [-0.85, 4.9, 6.3, 7.3], "r²SCAN+rVV10": [-1.03, 0.78, 4.6, 6.1, 7.1], "optB88-vdW": [-0.77, 0.74, 5.0, 6.4, 7.4], "RPBE": [-1.07, 0.47, 7.9, 8.8, 9.4], "bonds_at_the_saddle": "W–Cl 4.03 Å", "log10_prefactor": 13.0}, {"step": "WO2Cl* → WO2* + Cl*", "rev-vdW-DF2": [-0.09, 0.35, 8.5, 9.1, 9.6], "r²SCAN+rVV10": [-0.09, 0.41, 7.8, 8.6, 9.1], "optB88-vdW": [-0.08, 0.27, 9.3, 9.8, 10.1], "RPBE": [-0.17, 0.43, 7.6, 8.4, 9.0], "bonds_at_the_saddle": "W–Cl 2.66 Å", "log10_prefactor": 12.2}, {"step": "WO2* → WO* + O*", "rev-vdW-DF2": [0.23, 1.4, -1.3, 1.3, 3.2], "r²SCAN+rVV10": [0.24, 1.59, -3.3, -0.4, 1.7], "optB88-vdW": [0.2, 1.37, -1.0, 1.6, 3.3], "RPBE": [0.11, 1.36, -0.9, 1.6, 3.4], "bonds_at_the_saddle": "W–O 2.54 Å", "log10_prefactor": 13.6}, {"step": "WO* → W(s) + O*, as at a kink, with no saddle by assumption", "reaction_energy_eV": {"rev-vdW-DF2": -0.54, "r²SCAN+rVV10": -0.7, "optB88-vdW": -0.56, "RPBE": -0.1}}, {"step": "Cl* + Si* → SiCl*", "rev-vdW-DF2": [0.58, 0.9, 2.6, 4.3, 5.5], "r²SCAN+rVV10": [0.56, 0.95, 2.1, 3.9, 5.1], "optB88-vdW": [0.51, 0.86, 3.1, 4.7, 5.8], "RPBE": [0.59, 0.98, 1.8, 3.6, 4.9], "bonds_at_the_saddle": "Si–Cl 2.27 Å", "log10_prefactor": 12.2}, {"step": "SiCl* + Cl* → SiCl2*", "rev-vdW-DF2": [0.26, 0.55, 6.5, 7.6, 8.3], "r²SCAN+rVV10": [0.29, 0.65, 5.5, 6.7, 7.5], "optB88-vdW": [0.25, 0.57, 6.3, 7.4, 8.1], "RPBE": [0.37, 0.7, 5.0, 6.3, 7.2], "bonds_at_the_saddle": "Cl–Si 2.30 Å", "log10_prefactor": 12.4}, {"step": "SiCl2* → SiCl2(g)", "rev-vdW-DF2": [2.21, 2.21, -5.4, -1.5, 1.2], "r²SCAN+rVV10": [2.61, 2.61, -9.7, -5.1, -1.8], "optB88-vdW": [2.17, 2.17, -5.0, -1.2, 1.4], "RPBE": [1.48, 1.48, 2.4, 4.9, 6.7], "log10_prefactor": 17.9}, {"step": "1/2 W(s) + Si* → 1/2 WSi2(s)", "times": "2", "reaction_energy_eV": {"rev-vdW-DF2": -0.52, "r²SCAN+rVV10": -0.62, "optB88-vdW": -0.48, "RPBE": -0.51}}]}, {"dose": "SiH2Cl2", "sum": "5 SiH2Cl2(g) + 2 O* → 2 SiO(g) + 10 HCl(g) + 3 Si*", "steps": [{"step": "SiH2Cl2(g) → SiH2Cl2*", "times": "5", "rev-vdW-DF2": [-0.38, 0.0, 4.9, 4.9, 4.8], "r²SCAN+rVV10": [-0.39, 0.0, 4.9, 4.9, 4.8], "optB88-vdW": [-0.46, 0.0, 4.9, 4.9, 4.8], "RPBE": [0.18, 0.18, -0.2, 0.4, 0.8]}, {"step": "SiH2Cl2* → SiHCl2* + H*", "times": "5", "rev-vdW-DF2": [-1.25, 0.25, 10.0, 10.3, 10.5], "r²SCAN+rVV10": [-1.42, 0.3, 9.5, 9.9, 10.1], "optB88-vdW": [-1.23, 0.33, 9.2, 9.6, 9.9], "RPBE": [-1.22, 0.31, 9.3, 9.7, 10.0], "bonds_at_the_saddle": "Si–H 1.57 Å", "log10_prefactor": 12.5}, {"step": "SiHCl2* → SiCl2* + H*", "times": "5", "rev-vdW-DF2": [-0.33, 0.55, 6.8, 7.7, 8.4], "r²SCAN+rVV10": [-0.42, 0.65, 5.7, 6.8, 7.6], "optB88-vdW": [-0.25, 0.62, 6.1, 7.1, 7.9], "RPBE": [-0.14, 0.63, 6.0, 7.1, 7.8], "bonds_at_the_saddle": "Si–H 1.64 Å", "log10_prefactor": 12.6}, {"step": "SiCl2* → SiCl* + Cl*", "times": "5", "rev-vdW-DF2": [-0.26, 0.29, 9.4, 10.0, 10.4], "r²SCAN+rVV10": [-0.29, 0.36, 8.8, 9.4, 9.9], "optB88-vdW": [-0.25, 0.33, 9.1, 9.7, 10.1], "RPBE": [-0.37, 0.32, 9.1, 9.7, 10.1], "bonds_at_the_saddle": "Cl–Si 2.30 Å", "log10_prefactor": 12.6}, {"step": "SiCl* + H* → HCl* + Si*", "times": "10", "rev-vdW-DF2": [1.27, 1.53, -1.7, 1.0, 2.9], "r²SCAN+rVV10": [1.5, 1.88, -5.5, -2.1, 0.2], "optB88-vdW": [1.37, 1.62, -2.7, 0.2, 2.2], "RPBE": [1.23, 1.54, -1.9, 0.9, 2.8], "bonds_at_the_saddle": "Si–Cl 2.89 Å, Cl–H 1.54 Å", "log10_prefactor": 14.4}, {"step": "HCl* → HCl(g)", "times": "10", "rev-vdW-DF2": [0.27, 0.27, 11.5, 11.9, 12.1], "r²SCAN+rVV10": [0.29, 0.29, 11.3, 11.7, 12.0], "optB88-vdW": [0.3, 0.3, 11.2, 11.6, 11.9], "RPBE": [-0.02, 0.0, 13.0, 13.1, 13.1], "log10_prefactor": 14.2}, {"step": "Si* + O* → SiO*", "times": "2", "rev-vdW-DF2": [-0.03, 0.36, 9.0, 9.6, 10.1], "r²SCAN+rVV10": [0.07, 0.41, 8.4, 9.2, 9.7], "optB88-vdW": [-0.04, 0.38, 8.8, 9.5, 10.0], "RPBE": [-0.12, 0.35, 9.1, 9.7, 10.2], "bonds_at_the_saddle": "O–Si 2.49 Å", "log10_prefactor": 12.8}, {"step": "SiO* → SiO(g)", "times": "2", "rev-vdW-DF2": [2.45, 2.45, -9.0, -4.6, -1.5], "r²SCAN+rVV10": [2.81, 2.81, -12.9, -7.8, -4.3], "optB88-vdW": [2.32, 2.32, -7.6, -3.5, -0.6], "RPBE": [1.97, 1.97, -3.9, -0.4, 2.0], "log10_prefactor": 16.9}, {"step": "Cl* + Si* → SiCl*", "times": "5", "values": "as above"}]}]}, "competing_reactions": {"fastest_steps_of_each_reactant_and_ligand": {"WO2Cl2*": [{"step": "WO2Cl2* + Si* → WO2Cl* + SiCl*", "rev-vdW-DF2": [-0.27, 0.75, 4.9, 6.3, 7.3], "r²SCAN+rVV10": [-0.47, 0.77, 4.7, 6.1, 7.1], "optB88-vdW": [-0.26, 0.77, 4.8, 6.2, 7.2], "RPBE": [-0.48, 0.7, 5.4, 6.7, 7.6], "bonds_at_the_saddle": "W–Cl 2.54 Å, Cl–Si 2.62 Å", "log10_prefactor": 12.9}, {"step": "WO2Cl2* → WO2Cl* + Cl*", "values": "as above"}, {"step": "WO2Cl2* → WOCl2* + O*", "rev-vdW-DF2": [0.21, 1.09, 1.3, 3.3, 4.8], "r²SCAN+rVV10": [-0.05, 1.17, 0.5, 2.7, 4.2], "optB88-vdW": [0.29, 1.03, 2.0, 3.9, 5.2], "RPBE": [0.36, 1.17, 0.4, 2.6, 4.1], "bonds_at_the_saddle": "W–O 3.08 Å", "log10_prefactor": 12.9}, {"step": "WO2Cl2* → WO2Cl2(g)", "rev-vdW-DF2": [2.94, 2.94, -12.4, -7.1, -3.4], "r²SCAN+rVV10": [3.32, 3.32, -16.5, -10.5, -6.3], "optB88-vdW": [2.98, 2.98, -12.8, -7.4, -3.7], "RPBE": [1.45, 1.45, 3.5, 6.0, 7.7], "log10_prefactor": 18.8}], "SiH2Cl2*": [{"step": "SiH2Cl2* → SiH2Cl2(g)", "rev-vdW-DF2": [0.38, 0.38, 12.2, 12.7, 13.0], "r²SCAN+rVV10": [0.39, 0.39, 12.1, 12.6, 12.9], "optB88-vdW": [0.46, 0.46, 11.4, 12.0, 12.4], "RPBE": [-0.18, 0.0, 13.0, 13.1, 13.1], "log10_prefactor": 16.0}, {"step": "SiH2Cl2* → SiHCl2* + H*", "values": "as above"}, {"step": "SiH2Cl2* → SiH2Cl* + Cl*", "rev-vdW-DF2": [-1.27, 0.48, 7.0, 7.9, 8.5], "r²SCAN+rVV10": [-1.41, 0.58, 6.0, 7.0, 7.7], "optB88-vdW": [-1.26, 0.49, 6.9, 7.8, 8.4], "RPBE": [-1.24, 0.61, 5.7, 6.8, 7.5], "bonds_at_the_saddle": "Cl–Si 2.17 Å", "log10_prefactor": 12.1}]}, "the_precursor_alone": {"about": "One dose and purge of the precursor on the clean face at 400 °C, in rev-vdW-DF2's simulation.", "gases_given_off_less_taken_up_per_nm2": {"WO2Cl2(g)": -7.1, "SiCl2(g)": 7.1, "SiCl4(g)": 0.0069}, "left_on_each_nm2": {"O*": 14, "SiO*": 0.38}, "one_of_its_routes": "1/2 WSi2(s) + WO2Cl2(g) → 3/2 W(s) + SiCl2(g) + 2 O*", "steps": [{"step": "WO2Cl2(g) → WO2Cl2*", "values": "as above"}, {"step": "WO2Cl2* → WO2Cl* + Cl*", "values": "as above"}, {"step": "WO2Cl* → WOCl* + O*", "rev-vdW-DF2": [0.05, 1.12, 1.0, 3.1, 4.5], "r²SCAN+rVV10": [-0.05, 1.34, -1.3, 1.2, 2.9], "optB88-vdW": [0.03, 1.1, 1.2, 3.3, 4.7], "RPBE": [0.09, 1.24, -0.3, 2.0, 3.6], "bonds_at_the_saddle": "W–O 2.33 Å", "log10_prefactor": 12.9}, {"step": "WOCl* → WO* + Cl*", "rev-vdW-DF2": [0.09, 0.54, 6.5, 7.5, 8.2], "r²SCAN+rVV10": [0.19, 0.59, 6.0, 7.1, 7.9], "optB88-vdW": [0.1, 0.56, 6.4, 7.4, 8.1], "RPBE": [-0.16, 0.54, 6.6, 7.6, 8.3], "bonds_at_the_saddle": "W–Cl 3.04 Å", "log10_prefactor": 12.3}, {"step": "WO* → W(s) + O*, as at a kink, with no saddle by assumption", "values": "as above"}, {"step": "1/2 WSi2(s) → 1/2 W(s) + Si*", "reaction_energy_eV": {"rev-vdW-DF2": 0.52, "r²SCAN+rVV10": 0.62, "optB88-vdW": 0.48, "RPBE": 0.51}}, {"step": "Cl* + Si* → SiCl*", "values": "as above"}, {"step": "SiCl* + Cl* → SiCl2*", "values": "as above"}, {"step": "SiCl2* → SiCl2(g)", "values": "as above"}]}, "by_thermodynamics": {"about": "Each reactant's most favourable overall reaction by itself or with the film, whatever its rate, among the calculated solids and this network's gases, by rev-vdW-DF2's free energy at 300 °C.", "WO2Cl2": {"reaction": "3/4 WSi2(s) + WO2Cl2(g) → SiO2(s) + 7/4 W(s) + 1/2 SiCl4(g)", "electronic energy, and free energy at 200, 300 and 400 °C with each gas at 1 bar, in eV": {"rev-vdW-DF2": [-3.83, -3.12, -2.98, -2.85], "r²SCAN+rVV10": [-4.46, -3.75, -3.62, -3.48], "optB88-vdW": [-4.1, -3.38, -3.25, -3.11], "RPBE": [-2.79, -2.08, -1.95, -1.81]}, "agreement": "The functionals agree on the sign at 300 °C, where they differ by up to 1.67 eV, or 57% of its mean size."}, "SiH2Cl2": {"reaction": "SiH2Cl2(g) → 1/2 Si(s) + 1/2 SiCl4(g) + H2(g)", "electronic energy, and free energy at 200, 300 and 400 °C with each gas at 1 bar, in eV": {"rev-vdW-DF2": [-0.11, -0.29, -0.31, -0.35], "r²SCAN+rVV10": [-0.09, -0.27, -0.3, -0.33], "optB88-vdW": [-0.08, -0.26, -0.29, -0.32], "RPBE": [0.05, -0.13, -0.16, -0.19]}, "agreement": "The functionals agree on the sign at 300 °C, where they differ by up to 0.15 eV, or 57% of its mean size."}}, "decomposition_in_the_gas": {"method": "Single points in Gaussian bases in our DFT code, on PBE0-D3(BJ) structures, for the single steps that a search with the learned potential OrbMol-v2 found likeliest. Saddles have transition-state theory's rates, and bonds that break without one a ceiling, from rejoining at every collision. The rates are for 10 Pa of the vapour in 100 Pa of N2, and are forward ones alone, so less is lost where the products rejoin. Surfaces, chains and routes of several steps aren't counted, and can be far faster. Against 5 measured rates of silanes' and aluminium alkyls' eliminations at high pressure, the rates were off by a mean factor of 18.1 in ωB97M-V, 19.8 in PBE0-D3(BJ) and 86.0 in r²SCAN-D4. As free-energy barriers, in ωB97M-V, 8 differences between them of over 0.2 eV (0.68 on average) were 29% off, and 100% had the right sign. So ωB97M-V missed our pass mark (tenfold, with differences under 50% off and 85% right in sign). No transition metal's rate was checked, nor the slowing at low pressure. These rates aren't in the simulation.", "WO2Cl2": {"fastest_at_400_°C": "WO2Cl2 → WO2Cl + Cl", "log10 of a ceiling on the calculated channels' forward rate per second at 200, 300 and 400 °C": {"ωB97M-V": [-31.6, -23.5, -17.9], "PBE0-D3(BJ)": [-32.3, -24.1, -18.4], "r²SCAN-D4": [-33.5, -25.1, -19.2], "ωB97M(2)": [-32.5, -24.3, -18.6], "CCSD(T)": [-31.6, -23.5, -17.9]}}, "SiH2Cl2": {"fastest_at_400_°C": "SiH2Cl2 → SiHCl + HCl", "log10 of the calculated channels' forward rate per second at 200, 300 and 400 °C": {"ωB97M-V": [-18.9, -13.3, -9.4], "PBE0-D3(BJ)": [-17.4, -12.1, -8.4], "r²SCAN-D4": [-18.2, -12.7, -8.9], "ωB97M(2)": [-19.7, -14.0, -10.0], "CCSD(T)": [-19.3, -13.6, -9.7]}}}}, "simulated_growth": {"about": "Simulated every 25 °C. Growth is the metal's atoms a nm² in the last cycle, and counts from 0.15. It's unlimited, as in chemical vapour deposition, if it's over 30 or if a dose of the precursor by itself still deposits over a quarter as much after 200 to 1,900 s of it, on the shared steps, which lack any traps or routes that this cycle's add. That deposit may then still be changing, by tenfold or more. What one reactant deposits otherwise is named at about that share, and etching is a net loss of the metal. Such rates assume an endless supply of gas. Self-limited growth needn't be saturated, since the cycle may clear the residues that stop a reactant by itself. A window is where growth is self-limited, the metal's share of the deposit is within 9 at.% of the film's, the precursor doesn't go on depositing with its residues, and no foreign solid is named. One is named only if it's favoured at the end of every dose (in unlimited growth, of the precursor's), among the elements and the incomplete set of compounds, nearly all binary, that were calculated. The face also has to hold over one atom a nm² of each of its foreign elements, even if only in whole ligands, so a solid may be favoured within a window too. Of several, the one that gains most for each of its atoms is named, though another may be more stable. All four functionals put every checked deposition from a halide, a carbonyl or RuO4 too far uphill, by about half of its enthalpy's mean size, so a lack of growth, or etching, may be false even where they agree.", "doubt": "SiO leaves as fast as its vapour pressure in the model allows at 550 to 650 °C in rev-vdW-DF2; 550 to 650 °C in optB88-vdW; 425 °C in RPBE. That rate is an upper bound, and the pressure can be several powers of ten off, so any etching, onset or end of growth there is unsure. In rev-vdW-DF2 WO2Cl2's dose is over 10,000 times its vapour pressure at 50 °C, so it would probably just condense there. The model doesn't let it, so any growth there may be false. Near or below the simulated amounts of O*, DFT's layers rebuild the face or react, so their saturation is unsure, and a real face may go on reacting.", "rev-vdW-DF2": {"outcomes": {"50 to 550 °C": "no growth of WSi2, with solid SiO2 favoured", "575 to 650 °C": "self-limited growth, with solid SiO2 favoured"}, "°C": [100, 150, 200, 250, 300, 350, 400], "W in a cycle": [0, 0, 0, 0, 0.01, 0, 0], "Si in a cycle": [0, 0, 0, 0.017, 0.022, 0.0062, 0], "W from the precursor alone": [0, 0, 0, 0, 0, 0, 0], "still_changing_in_the_last_cycle": "125, 300 to 350 and 450 to 475 °C", "at_400_°C_where_the_cycles_give_no_growth": {"left_on_each_nm2": {"O*": 16, "SiO*": 5.6, "Si*": 0.27, "H*": 0.2}, "most_limiting_step": "The face is still slowly filling with O, of which the doses remove less than they bring."}}, "r²SCAN+rVV10": {"outcomes": {"50 to 650 °C": "no growth of WSi2, with solid SiO2 favoured"}, "°C": [100, 150, 200, 250, 300, 350, 400], "W in a cycle": [0, 0.0075, 0, 0, 0, 0, 0.02], "Si in a cycle": [0, 0, 0, 0, 0.01, 0.048, 0.04], "W from the precursor alone": [0, 0, 0.022, 0, 0, 0, 0], "still_changing_in_the_last_cycle": "150 and 375 to 425 °C", "at_400_°C_where_the_cycles_give_no_growth": {"left_on_each_nm2": {"O*": 16, "SiO*": 2.7, "H*": 1.1, "SiCl3*": 0.81}, "most_limiting_step": "The face is still slowly filling with O, of which the doses remove less than they bring."}}, "optB88-vdW": {"outcomes": {"50 to 550 °C": "no growth of WSi2, with solid SiO2 favoured", "575 to 650 °C": "self-limited growth, with solid SiO2 favoured"}, "°C": [100, 150, 200, 250, 300, 350, 400], "W in a cycle": [0, 0, 0, 0, 0, 0, 0], "Si in a cycle": [0, 0, 0, 0.0085, 0.11, 0, 0], "W from the precursor alone": [0, 0.016, 0, 0, 0, 0, 0], "still_changing_in_the_last_cycle": "100, 150 and 325 to 350 °C", "earlier_cycles_that_did_grow_where_the_last_doesn't,_if_ten_or_more": {"175 °C": 12}, "at_400_°C_where_the_cycles_give_no_growth": {"left_on_each_nm2": {"O*": 15, "SiO*": 5.5, "Si*": 0.63, "H*": 0.47}, "most_limiting_step": "The face is still slowly filling with O, of which the doses remove less than they bring."}}, "RPBE": {"outcomes": {"50 to 400 °C": "no growth of WSi2, with solid SiO2 favoured", "425 to 475 °C": "no growth of WSi2", "500 to 650 °C": "self-limited growth, off the film's composition"}, "°C": [100, 150, 200, 250, 300, 350, 400], "W in a cycle": [0.0071, 0.0053, 0, 0, 0, 0, 0.021], "Si in a cycle": [0, -0.012, 0, 0, 0, 0, -0.062], "W from the precursor alone": [0, 0.011, 0, 0, 0, 0, 0], "still_changing_in_the_last_cycle": "125 to 150 and 425 °C", "earlier_cycles_that_did_grow_where_the_last_doesn't,_if_ten_or_more": {"175 °C": 12}, "at_400_°C_where_the_cycles_give_no_growth": {"left_on_each_nm2": {"O*": 12, "H*": 0.37}}}, "rev-vdW-DF2, if every adsorbate crowds every other": {"50 to 525 °C": "no growth of WSi2, with solid SiO2 favoured", "550 to 650 °C": "no growth of WSi2"}, "rev-vdW-DF2, if a metal atom can join or leave the film with one halogen, as at a kink": {"50 to 550 °C": "no growth of WSi2, with solid SiO2 favoured", "575 to 650 °C": "self-limited growth, with solid SiO2 favoured"}}, "one_simulated_cycle": {"about": "Cycle 28 of rev-vdW-DF2's simulation at 575 °C, on each nm². Only the largest amounts are given.", "doses": [{"dose": "WO2Cl2", "gases_given_off_less_taken_up": {"WO2Cl2(g)": -0.24, "SiCl2(g)": 0.24, "SiO(g)": 0.15}, "left_after_its_purge": {"O*": 14, "SiO*": 5.0, "Si*": 0.35}, "change_in_solids": {"WSi2(s)": 0.24}}, {"dose": "SiH2Cl2", "gases_given_off_less_taken_up": {"SiH2Cl2(g)": -140, "SiCl2(g)": 140, "H2(g)": 140, "HCl(g)": 2.4, "SiO(g)": 0.32}, "left_after_its_purge": {"O*": 14, "SiO*": 5.4, "Si*": 0.81}, "change_in_solids": {}}]}, "simulated_window_up_to_400_°C": {"rev-vdW-DF2": "none", "r²SCAN+rVV10": "none", "optB88-vdW": "none", "RPBE": "none", "agreement": "No functional has one.", "rev-vdW-DF2, if every adsorbate crowds every other": "none", "rev-vdW-DF2, if a metal atom can join or leave the film with one halogen, as at a kink": "none"}}